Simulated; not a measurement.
{"formula": "BaIr2Ga2", "space_group": "Fddd", "property": "orbital make-up of the electronic states", "method": {"name": "r²SCAN, with Löwdin's projections of the states", "program": "our DFT code", "known_error": "In our tests on 61 crystals, our DFT code and VASP agreed within 0.05 eV on a centre and 1 point on a share nine times in ten, but another choice of orbitals often changes a share by 10 to 60% of itself, and typically moves a centre by 0.1 eV, or by 0.3 for an early metal's d and 0.7 for a metal's p."}, "notes": ["Our DFT code projects the states on free atoms' orbitals, made orthogonal by Löwdin's method, and our own script averages over energy, so counts and shares are approximate.", "A shell's centre is the mean energy of the middle 80% of its filled states, over all its element's atoms, and its marks are the means around their 10% and 90% points. Its count includes its share of the bonds, so a formally empty shell has one too.", "Energies are from the Fermi level, and states are counted down to −12 eV, or −17 for Ba 5p, Ga 4s and Ga 4p. A shell may have gaps between its marks, so its centre is a mean and needn't be a level. Weight in a distant band can pull a mark far out, and the centre too.", "Densities of states are of both spins, and are converged to about 5%, except beside narrow peaks and in dips. Those at the Fermi level are averaged over about 0.1 eV, so beside a steep edge they take in its tail.", "The rest of the states lies in shells that aren't named, such as most elements' outer s, or in no orbital, as between the atoms. Most metals' empty p shells aren't projected on, so their neighbours' counts and shares take in part of that weight.", "The empty d shell of Ba is projected on for the shares, and not for the counts.", "The d shell of Ba is wide enough to take in part of the neighbours' states, so its weight at the Fermi level can be too high.", "These states are calculated without spin–orbit coupling, which would split Ba 5p and Ir 5d."], "caution": "The crystal's structure or ground state is in some doubt; see the notes after the results.", "structure": {"origin_choice": 2, "cell": {"a": 6.054, "b": 10.616, "c": 13.436}, "sites": [["Ba", "8a", 0.125, 0.125, 0.125], ["Ir", "16g", 0.125, 0.125, 0.5048], ["Ga", "16f", 0.125, 0.4474, 0.125]], "relaxed_in": "r²SCAN", "starting_structure": "a calculated one from the Open Quantum Materials Database"}, "values": {"filled_shells": {"Ba 5p": {"electrons_per_atom": 5.9, "centre_eV": -13.24, "lower_mark_eV": -13.4, "upper_mark_eV": -12.3}, "Ir 5d": {"electrons_per_atom": 8.2, "centre_eV": -2.34, "lower_mark_eV": -4.4, "upper_mark_eV": -1.1}, "Ga 4s": {"electrons_per_atom": 1.3, "centre_eV": -6.7, "lower_mark_eV": -8.3, "upper_mark_eV": -2.7}, "Ga 4p": {"electrons_per_atom": 2.2, "centre_eV": -2.96, "lower_mark_eV": -6.8, "upper_mark_eV": -0.6}}, "states_at_the_fermi_level_per_eV_per_atom": 0.052, "mean_states_per_eV_per_atom_in_ranges_from_the_fermi_level": {"−1.5 to 0 eV": 0.61, "−0.3 to 0 eV": 0.22, "0 to 0.3 eV": 0.072, "0 to 1.5 eV": 0.38}, "shares_at_the_fermi_level_percent": {"Ga 4p": 40, "Ir 5d": 34, "Ba 5d": 14, "Ga 4s": 4, "the rest": 9}, "states_at_the_fermi_level_per_eV_per_atom_of_its_element": {"Ba 5d": 0.035, "Ir 5d": 0.044, "Ga 4s": 0.005, "Ga 4p": 0.051}}, "ground_state": {"method": "r²SCAN", "program": "our DFT code", "energy_above_hull_meV_per_atom": 0, "magnetic_order": "none"}, "notes_on_the_results": {"notes": ["Within 1.5 eV of the Fermi level the density of states, per eV and atom and averaged over about 0.1 eV, is highest (1.45) at the lower end of that range. Within 1.5 eV of the Fermi level it is lowest (0.039) at +0.05 eV.", "The remaining notes are on the crystal's structure and ground state.", "The ground state's bands, in r²SCAN, touch or overlap only slightly, and that functional can close a real gap."]}, "run_times": {"this_property": ["Our DFT code, r²SCAN single point with density of states, 2 runs (10 atoms, 7×7×7 k-mesh, 14×14×14 k-mesh for the density of states): 41 to 43 s each on 16 vCPUs (AMD EPYC).", "Of these, the runs added for the analysis of the shells (methods run: r²SCAN) used 11 vCPU-minutes.", "Of these, the runs added for the analysis of the Fermi level (methods run: r²SCAN) used 11 vCPU-minutes.", "A calculation may also rest on runs that weren't added for it."]}}